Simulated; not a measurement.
{"formula": "Na3In2GaO6", "space_group": "C2/m", "property": "refractive index and optical absorption", "method": {"name": "r²SCAN by independent particles, moved to HSE06's gap, without excitons, local fields, phonons or spin–orbit coupling", "program": "dft", "known_error": "In our tests on 54 crystals with direct gaps over 1.2 eV, it missed the refractive index measured below the gap by 3% on average, while Abbe numbers were about a quarter too high, and absorption near the edge was often only half the measured."}, "notes": ["The onsets share the error of HSE06's gap. In our tests on 31 oxides and halides of Zn, Cd, Ga, In, Ge, Sn or Sb, HSE06's gap was nearly always narrower than the measured one, by 0.55 eV on average.", "The remaining notes are on the crystal's structure and ground state.", "The gap in r²SCAN is typically 20 to 30% too narrow, by our tests."], "values": {"refractive_index_at_long_wavelengths": 1.84, "electronic_permittivity": 3.37, "refractive_index_at_589_nm": 1.87, "refractive_index_at_589_nm_by_polarisation": {"perpendicular to the ab plane": 1.81, "along a": 1.9, "along b": 1.9}, "birefringence_at_long_wavelengths": 0.08, "birefringence_at_589_nm": 0.086, "abbe_number": 33, "onset_of_direct_absorption_at_1_per_μm_eV": 4.35, "onset_above_band_gap_eV": 0.45, "onset_of_direct_absorption_at_10_per_μm_eV": 4.81, "direct_absorption_at_589_nm_per_μm": 0, "efficiency_of_an_ideal_solar_cell_0.5_μm_thick_by_direct_absorption_percent": 0.0}, "structure": {"cell": {"a": 5.467, "b": 9.477, "c": 5.701, "beta": 108.65}, "sites": [["Na", "2a", 0, 0, 0], ["Na", "4g", 0, 0.336, 0], ["In", "4h", 0, 0.1669, 0.5], ["Ga", "2d", 0, 0.5, 0.5], ["O", "4i", 0.2561, 0, 0.7058], ["O", "8j", 0.2263, 0.3431, 0.7091]], "relaxed_in": "r²SCAN", "starting_structure": "a calculated one from the Alexandria database"}, "ground_state": {"method": "r²SCAN", "program": "dft", "energy_above_hull_meV_per_atom": 24, "magnetic_order": "none"}, "notes_on_the_results": {"notes": ["Every transition is moved up by 0.94 eV, which makes the least direct gap 3.99 eV, as in HSE06. The band gap in HSE06 is 3.90 eV, and without phonons nothing is absorbed between the two.", "The transition across r²SCAN's least direct gap, at Γ, is forbidden or nearly so: its Kane energy 2|p|²/m is under 0.01 eV. The first transition at that point whose mean Kane energy is 1 eV or more lies 0.35 eV higher.", "Direct absorption that is under 1 per μm, but can still matter in a thick piece, begins at the least direct gap of 3.99 eV.", "The polarisations' onsets lie close together: their spread, from where one reaches 1 per μm to where all do, is 0.04 eV.", "Up to 11 eV, the mean ε₂, smoothed by 0.1 eV, has a peak of 4.0 at 9.9 eV."]}, "run_times": {"this_property": ["HSE06 single point with band energies, 2 runs (12 atoms, 80 k-points): 14 s (bands at 1 k-point) and 25 s (bands at 6 k-points) on 16 vCPUs (Intel Xeon).", "r²SCAN single point with independent-particle optics (12 atoms, 5×5×5 k-mesh, 84 bands, k·p interpolation between the k-points): 68 s on 4 vCPUs (Intel Xeon).", "r²SCAN single point with independent-particle optics (12 atoms, 5×5×5 k-mesh, 1 k-point for the optics, 19 empty bands): 29 s on 4 vCPUs (Intel Xeon).", "Together these used 17 vCPU-minutes."]}}